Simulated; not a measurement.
{"material": "amorphous La₀.₈Al₀.₂O₁.₅ on 4H-SiC", "family": "amorphous insulators on GaN and silicon carbide", "design": {"channel": "4H-SiC", "host": "La", "guest": "Al", "share": 0.2, "nitrogen": 0}, "what": "one periodic stack of partly crystallised La₀.₈Al₀.₂O₁.₅ and 4H-SiC(0001), with two interfaces", "formula": "Al7La29C120H24O66Si120", "method": "Quenched from the melt with the learned potential PET-MAD, and partly relaxed in r²SCAN with the channel's inner planes held. The barriers use this stack's line-up, HSE06 edges for the channel, and dielectric-dependent PBE0 edges for the vibrating glass. The channel is two mirrored halves, whose backs are capped with hydrogen and face each other across a gap.", "check_against_measurements": {"summary": "Barriers for holes were compared with 18 photoemission values from three groups, mostly of simple oxides on GaN. A change of insulator within one group's values was 0.63 eV off, against 1.03 eV for predicting no change, but among the metal oxides alone it was hardly better than predicting no change. Barriers for electrons failed the same check (1.6 eV off, no better than no change), and oxynitrides, the interface's own dipole and the other properties are unchecked.", "properties": {"barrier for holes": {"bar": "missed, with an error in a change of 0.63 eV, where 0.5 was allowed and predicting no change gives 1.03", "least_change_taken_as_resolved": "0.65 eV"}}, "failed": {"barrier for electrons": "an error in a change of 1.63 eV, against a bar of 0.50 and 1.60 for predicting no change"}}, "known_limit": "Against 12 measured cases on GaN and SiC, ten of this method's conduction edges were within about 0.8 eV, as often high as low. MgO's was about 3 eV too low, and that of an oxide of Al and Ti 1.5 eV too high. So a change in the barrier for electrons between insulators was no better than predicting none.", "caveats": ["By our own rule, a cell is partly crystallised if its cations' strongest Bragg peak is over half a perfect crystal's. Glassy ones have 0.15 to 0.4 of it, and some lie between.", "The hybrid's gaps of these glasses can miss those of real films by about 2 eV either way. Silica's is 9.9 eV against a measured 8.9 (Afanas'ev and Stesmans, 2000), and MgO's barriers on GaN are 2.3 eV for holes and 0.1 for electrons, against a measured 1.2 and 2.8 (Supardan and colleagues, 2019)."], "quench_ps": 13.8, "partly_crystallised": true, "strongest_bragg_peak_of_the_cations": 0.501, "barriers_ev": {"electrons": 0.157, "holes": 2.194}, "r2scan_gap_at_one_k_point_ev": 1.537, "largest_force_left_ev_angstrom": 0.116, "structure_from_learned_potential": {"lattice_angstrom": [[9.228, 5.328, 0.0], [-9.228, 5.328, 0.0], [0.0, 0.0, 46.171]], "sites_fractional": [["Si", 0.9966, 0.5017, 0.594], ["Si", 0.1674, 0.8342, 0.5957], ["Si", 0.0002, 0.0042, 0.5943], ["Si", 0.1633, 0.3347, 0.5963], ["Si", 0.3371, 0.6688, 0.5943], ["Si", 0.3306, 0.1652, 0.5953], ["Si", 0.4997, 0.4964, 0.5949], ["Si", 0.6666, 0.8364, 0.5906], ["Si", 0.4984, 0.0017, 0.5934], ["Si", 0.6661, 0.3319, 0.5899], ["Si", 0.8342, 0.6745, 0.5937], ["Si", 0.8294, 0.1693, 0.5921], ["C", 0.1676, 0.6671, 0.5809], ["C", 0.3317, 0.9997, 0.5804], ["C", 0.1663, 0.1701, 0.5808], ["C", 0.3334, 0.4995, 0.5813], ["C", 0.499, 0.8357, 0.5795], ["C", 0.4975, 0.3319, 0.5797], ["C", 0.6643, 0.6663, 0.5799], ["C", 0.8339, 0.0033, 0.5794], ["C", 0.6635, 0.1644, 0.5777], ["C", 0.8327, 0.5053, 0.5795], ["C", 0.0019, 0.8372, 0.5804], ["C", 0.9987, 0.3355, 0.5802], ["Si", 0.1669, 0.6669, 0.5397], ["Si", 0.3326, 0.9999, 0.5396], ["Si", 0.1668, 0.1676, 0.5398], ["Si", 0.3329, 0.4993, 0.5399], ["Si", 0.4997, 0.8337, 0.5388], ["Si", 0.4986, 0.3329, 0.5391], ["Si", 0.666, 0.6664, 0.539], ["Si", 0.8336, 0.0004, 0.5387], ["Si", 0.6658, 0.1657, 0.538], ["Si", 0.8338, 0.5016, 0.5389], ["Si", 0.0009, 0.8342, 0.5395], ["Si", 0.0004, 0.334, 0.5394], ["C", 0.1667, 0.5, 0.5255], ["C", 0.3333, 0.8333, 0.5255], ["C", 0.1667, 1.0, 0.5255], ["C", 0.3333, 0.3333, 0.5255], ["C", 0.5, 0.6667, 0.5255], ["C", 0.5, 0.1667, 0.5255], ["C", 0.6667, 0.5, 0.5255], ["C", 0.8333, 0.8333, 0.5255], ["C", 0.6667, 1.0, 0.5255], ["C", 0.8333, 0.3333, 0.5255], ["C", 0.0, 0.6667, 0.5255], ["C", 0.0, 0.1667, 0.5255], ["Si", 0.1667, 0.5, 0.4845], ["Si", 0.3333, 0.8333, 0.4845], ["Si", 0.1667, 1.0, 0.4845], ["Si", 0.3333, 0.3333, 0.4845], ["Si", 0.5, 0.6667, 0.4845], ["Si", 0.5, 0.1667, 0.4845], ["Si", 0.6667, 0.5, 0.4845], ["Si", 0.8333, 0.8333, 0.4845], ["Si", 0.6667, 1.0, 0.4845], ["Si", 0.8333, 0.3333, 0.4845], ["Si", 0.0, 0.6667, 0.4845], ["Si", 0.0, 0.1667, 0.4845], ["C", 0.1667, 0.6667, 0.4708], ["C", 0.3333, 0.0, 0.4708], ["C", 0.1667, 0.1667, 0.4708], ["C", 0.3333, 0.5, 0.4708], ["C", 0.5, 0.8333, 0.4708], ["C", 0.5, 0.3333, 0.4708], ["C", 0.6667, 0.6667, 0.4708], ["C", 0.8333, 0.0, 0.4708], ["C", 0.6667, 0.1667, 0.4708], ["C", 0.8333, 0.5, 0.4708], ["C", 0.0, 0.8333, 0.4708], ["C", 0.0, 0.3333, 0.4708], ["Si", 0.1667, 0.6667, 0.4299], ["Si", 0.3333, 0.0, 0.4299], ["Si", 0.1667, 0.1667, 0.4299], ["Si", 0.3333, 0.5, 0.4299], ["Si", 0.5, 0.8333, 0.4299], ["Si", 0.5, 0.3333, 0.4299], ["Si", 0.6667, 0.6667, 0.4299], ["Si", 0.8333, 0.0, 0.4299], ["Si", 0.6667, 0.1667, 0.4299], ["Si", 0.8333, 0.5, 0.4299], ["Si", 0.0, 0.8333, 0.4299], ["Si", 0.0, 0.3333, 0.4299], ["C", 1.0, 0.5, 0.4164], ["C", 0.1667, 0.8333, 0.4164], ["C", 0.0, 0.0, 0.4164], ["C", 0.1667, 0.3333, 0.4164], ["C", 0.3333, 0.6667, 0.4164], ["C", 0.3333, 0.1667, 0.4164], ["C", 0.5, 0.5, 0.4164], ["C", 0.6667, 0.8333, 0.4164], ["C", 0.5, 1.0, 0.4164], ["C", 0.6667, 0.3333, 0.4164], ["C", 0.8333, 0.6667, 0.4164], ["C", 0.8333, 0.1667, 0.4164], ["Si", 1.0, 0.5, 0.3754], ["Si", 0.1667, 0.8333, 0.3754], ["Si", 0.0, 0.0, 0.3754], ["Si", 0.1667, 0.3333, 0.3754], ["Si", 0.3333, 0.6667, 0.3754], ["Si", 0.3333, 0.1667, 0.3754], ["Si", 0.5, 0.5, 0.3754], ["Si", 0.6667, 0.8333, 0.3754], ["Si", 0.5, 1.0, 0.3754], ["Si", 0.6667, 0.3333, 0.3754], ["Si", 0.8333, 0.6667, 0.3754], ["Si", 0.8333, 0.1667, 0.3754], ["C", 0.1667, 0.6667, 0.3617], ["C", 0.3333, 0.0, 0.3617], ["C", 0.1667, 0.1667, 0.3617], ["C", 0.3333, 0.5, 0.3617], ["C", 0.5, 0.8333, 0.3617], ["C", 0.5, 0.3333, 0.3617], ["C", 0.6667, 0.6667, 0.3617], ["C", 0.8333, 0.0, 0.3617], ["C", 0.6667, 0.1667, 0.3617], ["C", 0.8333, 0.5, 0.3617], ["C", 0.0, 0.8333, 0.3617], ["C", 0.0, 0.3333, 0.3617], ["H", 0.1667, 0.6667, 0.3386], ["H", 0.3333, 0.0, 0.3386], ["H", 0.1667, 0.1667, 0.3386], ["H", 0.3333, 0.5, 0.3386], ["H", 0.5, 0.8333, 0.3386], ["H", 0.5, 0.3333, 0.3386], ["H", 0.6667, 0.6667, 0.3386], ["H", 0.8333, 0.0, 0.3386], ["H", 0.6667, 0.1667, 0.3386], ["H", 0.8333, 0.5, 0.3386], ["H", 0.0, 0.8333, 0.3386], ["H", 0.0, 0.3333, 0.3386], ["Si", 0.999, 0.5016, 0.9986], ["Si", 0.1714, 0.833, 0.999], ["Si", 0.001, 0.0032, 0.0038], ["Si", 0.1657, 0.3342, 0.0009], ["Si", 0.3351, 0.6663, 1.0], ["Si", 0.334, 0.1672, 0.9994], ["Si", 0.5056, 0.5027, 0.9984], ["Si", 0.6733, 0.8354, 0.0009], ["Si", 0.5029, 0.995, 1.0], ["Si", 0.6641, 0.3306, 0.9986], ["Si", 0.8401, 0.6747, 0.0002], ["Si", 0.8311, 0.1682, 0.0004], ["C", 0.1675, 0.6661, 0.0131], ["C", 0.3364, 0.0003, 0.0126], ["C", 0.1699, 0.17, 0.0144], ["C", 0.3356, 0.4995, 0.0126], ["C", 0.5022, 0.8307, 0.014], ["C", 0.5004, 0.3339, 0.0128], ["C", 0.67, 0.6673, 0.0136], ["C", 0.8343, 0.0038, 0.0151], ["C", 0.6655, 0.1662, 0.0133], ["C", 0.8321, 0.5006, 0.0123], ["C", 0.0068, 0.8373, 0.0141], ["C", 0.9994, 0.3354, 0.0134], ["Si", 0.1667, 0.6666, 0.0542], ["Si", 0.3338, 0.9999, 0.0541], ["Si", 0.1679, 0.1678, 0.0551], ["Si", 0.334, 0.4999, 0.0542], ["Si", 0.5001, 0.8328, 0.0547], ["Si", 0.5003, 0.3336, 0.054], ["Si", 0.6669, 0.6662, 0.0544], ["Si", 0.833, 0.0007, 0.0553], ["Si", 0.6663, 0.1667, 0.0544], ["Si", 0.8327, 0.4998, 0.0539], ["Si", 0.0014, 0.8335, 0.0549], ["Si", 0.9998, 0.334, 0.0545], ["C", 0.1667, 0.5, 0.068], ["C", 0.3333, 0.8333, 0.068], ["C", 0.1667, 1.0, 0.068], ["C", 0.3333, 0.3333, 0.068], ["C", 0.5, 0.6667, 0.068], ["C", 0.5, 0.1667, 0.068], ["C", 0.6667, 0.5, 0.068], ["C", 0.8333, 0.8333, 0.068], ["C", 0.6667, 1.0, 0.068], ["C", 0.8333, 0.3333, 0.068], ["C", 0.0, 0.6667, 0.068], ["C", 0.0, 0.1667, 0.068], ["Si", 0.1667, 0.5, 0.1091], ["Si", 0.3333, 0.8333, 0.1091], ["Si", 0.1667, 1.0, 0.1091], ["Si", 0.3333, 0.3333, 0.1091], ["Si", 0.5, 0.6667, 0.1091], ["Si", 0.5, 0.1667, 0.1091], ["Si", 0.6667, 0.5, 0.1091], ["Si", 0.8333, 0.8333, 0.1091], ["Si", 0.6667, 1.0, 0.1091], ["Si", 0.8333, 0.3333, 0.1091], ["Si", 0.0, 0.6667, 0.1091], ["Si", 0.0, 0.1667, 0.1091], ["C", 0.1667, 0.6667, 0.1227], ["C", 0.3333, 0.0, 0.1227], ["C", 0.1667, 0.1667, 0.1227], ["C", 0.3333, 0.5, 0.1227], ["C", 0.5, 0.8333, 0.1227], ["C", 0.5, 0.3333, 0.1227], ["C", 0.6667, 0.6667, 0.1227], ["C", 0.8333, 0.0, 0.1227], ["C", 0.6667, 0.1667, 0.1227], ["C", 0.8333, 0.5, 0.1227], ["C", 0.0, 0.8333, 0.1227], ["C", 0.0, 0.3333, 0.1227], ["Si", 0.1667, 0.6667, 0.1636], ["Si", 0.3333, 0.0, 0.1636], ["Si", 0.1667, 0.1667, 0.1636], ["Si", 0.3333, 0.5, 0.1636], ["Si", 0.5, 0.8333, 0.1636], ["Si", 0.5, 0.3333, 0.1636], ["Si", 0.6667, 0.6667, 0.1636], ["Si", 0.8333, 0.0, 0.1636], ["Si", 0.6667, 0.1667, 0.1636], ["Si", 0.8333, 0.5, 0.1636], ["Si", 0.0, 0.8333, 0.1636], ["Si", 0.0, 0.3333, 0.1636], ["C", 1.0, 0.5, 0.1771], ["C", 0.1667, 0.8333, 0.1771], ["C", 0.0, 0.0, 0.1771], ["C", 0.1667, 0.3333, 0.1771], ["C", 0.3333, 0.6667, 0.1771], ["C", 0.3333, 0.1667, 0.1771], ["C", 0.5, 0.5, 0.1771], ["C", 0.6667, 0.8333, 0.1771], ["C", 0.5, 1.0, 0.1771], ["C", 0.6667, 0.3333, 0.1771], ["C", 0.8333, 0.6667, 0.1771], ["C", 0.8333, 0.1667, 0.1771], ["Si", 1.0, 0.5, 0.2181], ["Si", 0.1667, 0.8333, 0.2181], ["Si", 0.0, 0.0, 0.2181], ["Si", 0.1667, 0.3333, 0.2181], ["Si", 0.3333, 0.6667, 0.2181], ["Si", 0.3333, 0.1667, 0.2181], ["Si", 0.5, 0.5, 0.2181], ["Si", 0.6667, 0.8333, 0.2181], ["Si", 0.5, 1.0, 0.2181], ["Si", 0.6667, 0.3333, 0.2181], ["Si", 0.8333, 0.6667, 0.2181], ["Si", 0.8333, 0.1667, 0.2181], ["C", 0.1667, 0.6667, 0.2318], ["C", 0.3333, 0.0, 0.2318], ["C", 0.1667, 0.1667, 0.2318], ["C", 0.3333, 0.5, 0.2318], ["C", 0.5, 0.8333, 0.2318], ["C", 0.5, 0.3333, 0.2318], ["C", 0.6667, 0.6667, 0.2318], ["C", 0.8333, 0.0, 0.2318], ["C", 0.6667, 0.1667, 0.2318], ["C", 0.8333, 0.5, 0.2318], ["C", 0.0, 0.8333, 0.2318], ["C", 0.0, 0.3333, 0.2318], ["H", 0.1667, 0.6667, 0.255], ["H", 0.3333, 0.0, 0.255], ["H", 0.1667, 0.1667, 0.255], ["H", 0.3333, 0.5, 0.255], ["H", 0.5, 0.8333, 0.255], ["H", 0.5, 0.3333, 0.255], ["H", 0.6667, 0.6667, 0.255], ["H", 0.8333, 0.0, 0.255], ["H", 0.6667, 0.1667, 0.255], ["H", 0.8333, 0.5, 0.255], ["H", 0.0, 0.8333, 0.255], ["H", 0.0, 0.3333, 0.255], ["La", 0.4835, 0.57, 0.8692], ["O", 0.8311, 0.6881, 0.629], ["O", 0.1352, 0.1011, 0.6868], ["La", 0.7568, 0.4983, 0.7912], ["O", 0.9922, 0.1291, 0.9157], ["O", 0.9298, 0.4821, 0.9017], ["La", 0.8655, 0.9073, 0.8666], ["La", 0.0231, 0.8724, 0.6655], ["O", 0.1331, 0.0579, 0.8476], ["La", 0.5907, 0.7177, 0.6566], ["O", 0.4838, 0.4227, 0.776], ["O", 0.6609, 0.154, 0.8903], ["O", 0.5123, 0.5048, 0.9627], ["O", 0.5641, 0.4381, 0.9], ["O", 0.4722, 0.7793, 0.6926], ["O", 0.19, 0.5656, 0.752], ["O", 0.5733, 0.2406, 0.6724], ["O", 0.9438, 0.8055, 0.7199], ["O", 0.8032, 0.8999, 0.6786], ["O", 0.3117, 0.4783, 0.6856], ["La", 0.5356, 0.7983, 0.9321], ["O", 0.9278, 0.468, 0.6929], ["O", 0.3273, 0.1617, 0.63], ["O", 0.3355, 0.6637, 0.9644], ["O", 0.3387, 0.563, 0.9082], ["La", 0.2401, 0.643, 0.7976], ["La", 0.3686, 0.2985, 0.671], ["La", 0.0952, 0.902, 0.8043], ["O", 0.6471, 0.0149, 0.8163], ["La", 0.1683, 0.6354, 0.929], ["O", 0.9057, 0.1548, 0.7187], ["La", 0.3337, 0.3529, 0.93], ["O", 0.5087, 0.9797, 0.9646], ["O", 0.7816, 0.5305, 0.7416], ["Al", 0.1444, 0.2338, 0.8433], ["O", 0.6177, 0.8228, 0.8775], ["Al", 0.3727, 0.2678, 0.7541], ["O", 0.3784, 0.8723, 0.9065], ["Al", 0.9839, 0.1599, 0.9524], ["O", 0.455, 0.8, 0.7726], ["O", 0.441, 0.6145, 0.8194], ["Al", 0.2894, 0.1447, 0.8711], ["O", 0.3583, 0.681, 0.6294], ["La", 0.7689, 0.5249, 0.933], ["O", 0.5096, 0.0096, 0.629], ["La", 0.9046, 0.266, 0.8923], ["La", 0.6876, 0.282, 0.7191], ["O", 0.862, 0.7021, 0.9651], ["O", 0.837, 0.1696, 0.9645], ["O", 0.6897, 0.0891, 0.6776], ["O", 0.9975, 0.0187, 0.9683], ["Al", 0.7583, 0.666, 0.7232], ["La", 0.8619, 0.2105, 0.8012], ["La", 0.4739, 0.028, 0.7779], ["La", 0.3829, 0.5583, 0.7311], ["O", 0.8869, 0.7704, 0.9007], ["O", 0.437, 0.1408, 0.8566], ["Al", 0.6548, 0.1646, 0.6461], ["La", 0.0512, 0.0786, 0.7363], ["O", 0.9956, 0.5066, 0.9632], ["O", 0.327, 0.1658, 0.9637], ["O", 0.6672, 0.5884, 0.6901], ["O", 0.1768, 0.7708, 0.6899], ["O", 0.7022, 0.258, 0.7733], ["O", 0.55, 0.4421, 0.8322], ["O", 0.6895, 0.842, 0.9662], ["La", 0.4786, 0.1101, 0.931], ["O", 0.6743, 0.3156, 0.6244], ["O", 0.1468, 0.3172, 0.9644], ["O", 0.8295, 0.3891, 0.8277], ["O", 0.4682, 0.2773, 0.7232], ["O", 0.8836, 0.0178, 0.7796], ["O", 0.9853, 0.5025, 0.6291], ["La", 0.0617, 0.9168, 0.9329], ["O", 0.1677, 0.8325, 0.6306], ["La", 0.4838, 0.9465, 0.859], ["O", 0.2776, 0.3088, 0.871], ["La", 0.0413, 0.6449, 0.7303], ["O", 0.1756, 0.8292, 0.963], ["O", 0.8099, 0.168, 0.6271], ["La", 0.7796, 0.4928, 0.6587], ["O", 0.1527, 0.3388, 0.6315], ["O", 0.2689, 0.1, 0.9073], ["O", 0.8438, 0.7842, 0.8245], ["Al", 0.4146, 0.4397, 0.8089], ["La", 0.6623, 0.3536, 0.8624], ["O", 0.2957, 0.8691, 0.8175], ["La", 0.172, 0.5624, 0.6626], ["O", 0.6574, 0.7226, 0.7444], ["La", 0.406, 0.9518, 0.6806], ["O", 0.9656, 0.1909, 0.8488], ["O", 0.5125, 0.4944, 0.6302], ["O", 0.5196, 0.03, 0.7287], ["O", 0.2396, 0.3072, 0.7428], ["O", 0.2238, 0.3351, 0.8126], ["La", 0.9454, 0.151, 0.6661], ["O", 0.9901, 0.0089, 0.6291], ["La", 0.6655, 0.8121, 0.7934], ["La", 0.6835, 0.944, 0.7191], ["O", 0.0247, 0.6786, 0.785], ["O", 0.6537, 0.3185, 0.9629], ["O", 0.2787, 0.09, 0.7713]]}, "structure_after_r2scan": {"lattice_angstrom": [[9.228, 5.328, 0.0], [-9.228, 5.328, 0.0], [0.0, 0.0, 46.171]], "sites_fractional": [["Si", 0.9972, 0.5001, 0.5938], ["Si", 0.1679, 0.8322, 0.5955], ["Si", 0.0017, 0.0017, 0.5943], ["Si", 0.1622, 0.3323, 0.5961], ["Si", 0.3368, 0.6655, 0.5944], ["Si", 0.3309, 0.1638, 0.5953], ["Si", 0.4968, 0.4914, 0.5949], ["Si", 0.667, 0.8354, 0.5845], ["Si", 0.4983, 0.0014, 0.5934], ["Si", 0.6656, 0.3298, 0.5901], ["Si", 0.8352, 0.6726, 0.594], ["Si", 0.8293, 0.169, 0.592], ["C", 0.1685, 0.6658, 0.5809], ["C", 0.3319, 0.9984, 0.5804], ["C", 0.1661, 0.1683, 0.5809], ["C", 0.3327, 0.4972, 0.5812], ["C", 0.4991, 0.8344, 0.5796], ["C", 0.4978, 0.3301, 0.5796], ["C", 0.6639, 0.6653, 0.5805], ["C", 0.8347, 0.0023, 0.5795], ["C", 0.6635, 0.1629, 0.5777], ["C", 0.8322, 0.5037, 0.5797], ["C", 0.0017, 0.835, 0.5804], ["C", 0.9981, 0.3336, 0.58], ["Si", 0.1668, 0.6661, 0.5398], ["Si", 0.3328, 0.0001, 0.5397], ["Si", 0.1671, 0.1671, 0.5399], ["Si", 0.3321, 0.4982, 0.5399], ["Si", 0.4988, 0.8335, 0.5381], ["Si", 0.4982, 0.332, 0.5391], ["Si", 0.6659, 0.6653, 0.5383], ["Si", 0.8346, 0.0013, 0.538], ["Si", 0.6656, 0.1659, 0.538], ["Si", 0.834, 0.5014, 0.539], ["Si", 0.0014, 0.8338, 0.5396], ["Si", 0.0001, 0.3339, 0.5394], ["C", 0.1667, 0.5, 0.5255], ["C", 0.3333, 0.8333, 0.5255], ["C", 0.1667, 1.0, 0.5255], ["C", 0.3333, 0.3333, 0.5255], ["C", 0.5, 0.6667, 0.5255], ["C", 0.5, 0.1667, 0.5255], ["C", 0.6667, 0.5, 0.5255], ["C", 0.8333, 0.8333, 0.5255], ["C", 0.6667, 1.0, 0.5255], ["C", 0.8333, 0.3333, 0.5255], ["C", 0.0, 0.6667, 0.5255], ["C", 0.0, 0.1667, 0.5255], ["Si", 0.1667, 0.5, 0.4845], ["Si", 0.3333, 0.8333, 0.4845], ["Si", 0.1667, 1.0, 0.4845], ["Si", 0.3333, 0.3333, 0.4845], ["Si", 0.5, 0.6667, 0.4845], ["Si", 0.5, 0.1667, 0.4845], ["Si", 0.6667, 0.5, 0.4845], ["Si", 0.8333, 0.8333, 0.4845], ["Si", 0.6667, 1.0, 0.4845], ["Si", 0.8333, 0.3333, 0.4845], ["Si", 0.0, 0.6667, 0.4845], ["Si", 0.0, 0.1667, 0.4845], ["C", 0.1667, 0.6667, 0.4708], ["C", 0.3333, 0.0, 0.4708], ["C", 0.1667, 0.1667, 0.4708], ["C", 0.3333, 0.5, 0.4708], ["C", 0.5, 0.8333, 0.4708], ["C", 0.5, 0.3333, 0.4708], ["C", 0.6667, 0.6667, 0.4708], ["C", 0.8333, 0.0, 0.4708], ["C", 0.6667, 0.1667, 0.4708], ["C", 0.8333, 0.5, 0.4708], ["C", 0.0, 0.8333, 0.4708], ["C", 0.0, 0.3333, 0.4708], ["Si", 0.1667, 0.6667, 0.4299], ["Si", 0.3333, 0.0, 0.4299], ["Si", 0.1667, 0.1667, 0.4299], ["Si", 0.3333, 0.5, 0.4299], ["Si", 0.5, 0.8333, 0.4299], ["Si", 0.5, 0.3333, 0.4299], ["Si", 0.6667, 0.6667, 0.4299], ["Si", 0.8333, 0.0, 0.4299], ["Si", 0.6667, 0.1667, 0.4299], ["Si", 0.8333, 0.5, 0.4299], ["Si", 0.0, 0.8333, 0.4299], ["Si", 0.0, 0.3333, 0.4299], ["C", 1.0, 0.5, 0.4164], ["C", 0.1667, 0.8333, 0.4164], ["C", 0.0, 0.0, 0.4164], ["C", 0.1667, 0.3333, 0.4164], ["C", 0.3333, 0.6667, 0.4164], ["C", 0.3333, 0.1667, 0.4164], ["C", 0.5, 0.5, 0.4164], ["C", 0.6667, 0.8333, 0.4164], ["C", 0.5, 1.0, 0.4164], ["C", 0.6667, 0.3333, 0.4164], ["C", 0.8333, 0.6667, 0.4164], ["C", 0.8333, 0.1667, 0.4164], ["Si", 1.0, 0.5, 0.3754], ["Si", 0.1667, 0.8333, 0.3754], ["Si", 0.0, 0.0, 0.3754], ["Si", 0.1667, 0.3333, 0.3754], ["Si", 0.3333, 0.6667, 0.3754], ["Si", 0.3333, 0.1667, 0.3754], ["Si", 0.5, 0.5, 0.3754], ["Si", 0.6667, 0.8333, 0.3754], ["Si", 0.5, 1.0, 0.3754], ["Si", 0.6667, 0.3333, 0.3754], ["Si", 0.8333, 0.6667, 0.3754], ["Si", 0.8333, 0.1667, 0.3754], ["C", 0.1667, 0.6667, 0.3617], ["C", 0.3333, 0.0, 0.3617], ["C", 0.1667, 0.1667, 0.3617], ["C", 0.3333, 0.5, 0.3617], ["C", 0.5, 0.8333, 0.3617], ["C", 0.5, 0.3333, 0.3617], ["C", 0.6667, 0.6667, 0.3617], ["C", 0.8333, 0.0, 0.3617], ["C", 0.6667, 0.1667, 0.3617], ["C", 0.8333, 0.5, 0.3617], ["C", 0.0, 0.8333, 0.3617], ["C", 0.0, 0.3333, 0.3617], ["H", 0.1667, 0.6667, 0.3386], ["H", 0.3333, 0.0, 0.3386], ["H", 0.1667, 0.1667, 0.3386], ["H", 0.3333, 0.5, 0.3386], ["H", 0.5, 0.8333, 0.3386], ["H", 0.5, 0.3333, 0.3386], ["H", 0.6667, 0.6667, 0.3386], ["H", 0.8333, 0.0, 0.3386], ["H", 0.6667, 0.1667, 0.3386], ["H", 0.8333, 0.5, 0.3386], ["H", 0.0, 0.8333, 0.3386], ["H", 0.0, 0.3333, 0.3386], ["Si", 0.9978, 0.5, 0.9989], ["Si", 0.1706, 0.8315, 0.999], ["Si", 0.9996, 0.0025, 0.0039], ["Si", 0.1654, 0.3336, 0.0013], ["Si", 0.3337, 0.665, 0.0003], ["Si", 0.3331, 0.1651, 0.9997], ["Si", 0.5029, 0.5014, 0.9984], ["Si", 0.6721, 0.8347, 0.0011], ["Si", 0.502, 0.9935, 0.0004], ["Si", 0.6619, 0.3282, 0.9988], ["Si", 0.8376, 0.6725, 1.0], ["Si", 0.8304, 0.167, 0.0007], ["C", 0.1663, 0.6649, 0.0132], ["C", 0.3354, 0.9987, 0.0129], ["C", 0.1691, 0.1687, 0.0146], ["C", 0.3345, 0.4988, 0.013], ["C", 0.5011, 0.8293, 0.0142], ["C", 0.4992, 0.3331, 0.0128], ["C", 0.6685, 0.6661, 0.0135], ["C", 0.8331, 0.0024, 0.0154], ["C", 0.6647, 0.165, 0.0135], ["C", 0.8307, 0.4991, 0.0123], ["C", 0.005, 0.836, 0.0137], ["C", 0.9989, 0.3345, 0.0136], ["Si", 0.1664, 0.6663, 0.0542], ["Si", 0.3336, 0.9996, 0.0541], ["Si", 0.1678, 0.1675, 0.055], ["Si", 0.3337, 0.4997, 0.0543], ["Si", 0.5, 0.8323, 0.0547], ["Si", 0.5, 0.3335, 0.054], ["Si", 0.6665, 0.6658, 0.0543], ["Si", 0.8327, 0.0004, 0.0554], ["Si", 0.6662, 0.1665, 0.0544], ["Si", 0.8323, 0.4995, 0.0538], ["Si", 0.0011, 0.8334, 0.0547], ["Si", 0.9997, 0.3338, 0.0545], ["C", 0.1667, 0.5, 0.068], ["C", 0.3333, 0.8333, 0.068], ["C", 0.1667, 1.0, 0.068], ["C", 0.3333, 0.3333, 0.068], ["C", 0.5, 0.6667, 0.068], ["C", 0.5, 0.1667, 0.068], ["C", 0.6667, 0.5, 0.068], ["C", 0.8333, 0.8333, 0.068], ["C", 0.6667, 1.0, 0.068], ["C", 0.8333, 0.3333, 0.068], ["C", 0.0, 0.6667, 0.068], ["C", 0.0, 0.1667, 0.068], ["Si", 0.1667, 0.5, 0.1091], ["Si", 0.3333, 0.8333, 0.1091], ["Si", 0.1667, 1.0, 0.1091], ["Si", 0.3333, 0.3333, 0.1091], ["Si", 0.5, 0.6667, 0.1091], ["Si", 0.5, 0.1667, 0.1091], ["Si", 0.6667, 0.5, 0.1091], ["Si", 0.8333, 0.8333, 0.1091], ["Si", 0.6667, 1.0, 0.1091], ["Si", 0.8333, 0.3333, 0.1091], ["Si", 0.0, 0.6667, 0.1091], ["Si", 0.0, 0.1667, 0.1091], ["C", 0.1667, 0.6667, 0.1227], ["C", 0.3333, 0.0, 0.1227], ["C", 0.1667, 0.1667, 0.1227], ["C", 0.3333, 0.5, 0.1227], ["C", 0.5, 0.8333, 0.1227], ["C", 0.5, 0.3333, 0.1227], ["C", 0.6667, 0.6667, 0.1227], ["C", 0.8333, 0.0, 0.1227], ["C", 0.6667, 0.1667, 0.1227], ["C", 0.8333, 0.5, 0.1227], ["C", 0.0, 0.8333, 0.1227], ["C", 0.0, 0.3333, 0.1227], ["Si", 0.1667, 0.6667, 0.1636], ["Si", 0.3333, 0.0, 0.1636], ["Si", 0.1667, 0.1667, 0.1636], ["Si", 0.3333, 0.5, 0.1636], ["Si", 0.5, 0.8333, 0.1636], ["Si", 0.5, 0.3333, 0.1636], ["Si", 0.6667, 0.6667, 0.1636], ["Si", 0.8333, 0.0, 0.1636], ["Si", 0.6667, 0.1667, 0.1636], ["Si", 0.8333, 0.5, 0.1636], ["Si", 0.0, 0.8333, 0.1636], ["Si", 0.0, 0.3333, 0.1636], ["C", 1.0, 0.5, 0.1771], ["C", 0.1667, 0.8333, 0.1771], ["C", 0.0, 0.0, 0.1771], ["C", 0.1667, 0.3333, 0.1771], ["C", 0.3333, 0.6667, 0.1771], ["C", 0.3333, 0.1667, 0.1771], ["C", 0.5, 0.5, 0.1771], ["C", 0.6667, 0.8333, 0.1771], ["C", 0.5, 1.0, 0.1771], ["C", 0.6667, 0.3333, 0.1771], ["C", 0.8333, 0.6667, 0.1771], ["C", 0.8333, 0.1667, 0.1771], ["Si", 1.0, 0.5, 0.2181], ["Si", 0.1667, 0.8333, 0.2181], ["Si", 0.0, 0.0, 0.2181], ["Si", 0.1667, 0.3333, 0.2181], ["Si", 0.3333, 0.6667, 0.2181], ["Si", 0.3333, 0.1667, 0.2181], ["Si", 0.5, 0.5, 0.2181], ["Si", 0.6667, 0.8333, 0.2181], ["Si", 0.5, 1.0, 0.2181], ["Si", 0.6667, 0.3333, 0.2181], ["Si", 0.8333, 0.6667, 0.2181], ["Si", 0.8333, 0.1667, 0.2181], ["C", 0.1667, 0.6667, 0.2318], ["C", 0.3333, 0.0, 0.2318], ["C", 0.1667, 0.1667, 0.2318], ["C", 0.3333, 0.5, 0.2318], ["C", 0.5, 0.8333, 0.2318], ["C", 0.5, 0.3333, 0.2318], ["C", 0.6667, 0.6667, 0.2318], ["C", 0.8333, 0.0, 0.2318], ["C", 0.6667, 0.1667, 0.2318], ["C", 0.8333, 0.5, 0.2318], ["C", 0.0, 0.8333, 0.2318], ["C", 0.0, 0.3333, 0.2318], ["H", 0.1667, 0.6667, 0.255], ["H", 0.3333, 0.0, 0.255], ["H", 0.1667, 0.1667, 0.255], ["H", 0.3333, 0.5, 0.255], ["H", 0.5, 0.8333, 0.255], ["H", 0.5, 0.3333, 0.255], ["H", 0.6667, 0.6667, 0.255], ["H", 0.8333, 0.0, 0.255], ["H", 0.6667, 0.1667, 0.255], ["H", 0.8333, 0.5, 0.255], ["H", 0.0, 0.8333, 0.255], ["H", 0.0, 0.3333, 0.255], ["La", 0.4729, 0.5444, 0.8691], ["O", 0.8273, 0.6842, 0.6293], ["O", 0.1375, 0.0897, 0.6868], ["La", 0.7558, 0.4734, 0.7912], ["O", 0.0074, 0.1405, 0.9164], ["O", 0.9283, 0.4659, 0.9011], ["La", 0.8615, 0.88, 0.8654], ["La", 0.0255, 0.8641, 0.6652], ["O", 0.132, 0.0279, 0.8483], ["La", 0.5888, 0.7013, 0.6574], ["O", 0.4879, 0.395, 0.7764], ["O", 0.6672, 0.1369, 0.89], ["O", 0.5038, 0.5039, 0.9627], ["O", 0.5628, 0.4217, 0.9007], ["O", 0.4774, 0.7657, 0.6935], ["O", 0.1805, 0.5407, 0.7514], ["O", 0.5825, 0.2359, 0.6726], ["O", 0.9368, 0.7861, 0.7195], ["O", 0.8041, 0.8879, 0.6779], ["O", 0.3214, 0.4717, 0.6845], ["La", 0.5331, 0.7758, 0.9326], ["O", 0.9311, 0.4535, 0.6915], ["O", 0.3298, 0.1607, 0.63], ["O", 0.3335, 0.6615, 0.9647], ["O", 0.3262, 0.5415, 0.9076], ["La", 0.2328, 0.6164, 0.797], ["La", 0.3762, 0.2884, 0.6721], ["La", 0.1002, 0.8781, 0.8045], ["O", 0.6417, 0.9878, 0.8162], ["La", 0.1672, 0.6253, 0.929], ["O", 0.9123, 0.1477, 0.7175], ["La", 0.3281, 0.336, 0.9307], ["O", 0.5076, 0.9754, 0.9653], ["O", 0.7814, 0.5098, 0.741], ["Al", 0.1417, 0.2012, 0.8417], ["O", 0.6149, 0.7966, 0.8773], ["Al", 0.3755, 0.2448, 0.7536], ["O", 0.3823, 0.8572, 0.9069], ["Al", 0.9852, 0.164, 0.9527], ["O", 0.4467, 0.772, 0.772], ["O", 0.4272, 0.5801, 0.8188], ["Al", 0.2875, 0.1227, 0.8717], ["O", 0.3641, 0.6794, 0.6293], ["La", 0.7756, 0.5148, 0.9332], ["O", 0.5102, 0.004, 0.6289], ["La", 0.9131, 0.2556, 0.8889], ["La", 0.6948, 0.2627, 0.7187], ["O", 0.8571, 0.6953, 0.9648], ["O", 0.8372, 0.1691, 0.9651], ["O", 0.6911, 0.0785, 0.6775], ["O", 0.9961, 0.0209, 0.9685], ["Al", 0.7532, 0.643, 0.7233], ["La", 0.8557, 0.1835, 0.8005], ["La", 0.4737, 0.0047, 0.7775], ["La", 0.3822, 0.5454, 0.731], ["O", 0.8938, 0.7572, 0.9008], ["O", 0.438, 0.1219, 0.8582], ["Al", 0.6555, 0.1573, 0.6462], ["La", 0.054, 0.0668, 0.7356], ["O", 0.9934, 0.5044, 0.9634], ["O", 0.326, 0.1599, 0.964], ["O", 0.659, 0.5691, 0.6902], ["O", 0.1797, 0.7602, 0.6903], ["O", 0.7011, 0.2377, 0.7735], ["O", 0.553, 0.4241, 0.8323], ["O", 0.6894, 0.8426, 0.9663], ["La", 0.4805, 0.0978, 0.9309], ["O", 0.6735, 0.3098, 0.6245], ["O", 0.1485, 0.3188, 0.965], ["O", 0.8292, 0.3648, 0.8282], ["O", 0.4676, 0.2458, 0.7229], ["O", 0.852, 0.9935, 0.7732], ["O", 0.9871, 0.5006, 0.629], ["La", 0.0573, 0.9112, 0.9344], ["O", 0.1668, 0.8282, 0.6305], ["La", 0.4848, 0.9277, 0.8597], ["O", 0.2724, 0.2845, 0.8697], ["La", 0.0397, 0.628, 0.7298], ["O", 0.1742, 0.8257, 0.9631], ["O", 0.81, 0.1629, 0.6271], ["La", 0.7843, 0.4859, 0.6582], ["O", 0.1492, 0.3367, 0.6313], ["O", 0.2679, 0.0835, 0.9081], ["O", 0.8448, 0.7675, 0.8224], ["Al", 0.4119, 0.4094, 0.8087], ["La", 0.6627, 0.3363, 0.8635], ["O", 0.2936, 0.8433, 0.818], ["La", 0.1746, 0.5512, 0.6618], ["O", 0.6496, 0.6952, 0.7445], ["La", 0.4121, 0.9388, 0.6822], ["O", 0.9623, 0.1567, 0.8468], ["O", 0.5118, 0.4873, 0.6299], ["O", 0.5272, 0.0092, 0.7293], ["O", 0.2478, 0.2907, 0.7418], ["O", 0.2215, 0.2948, 0.8106], ["La", 0.9466, 0.1436, 0.6657], ["O", 0.9875, 0.0029, 0.629], ["La", 0.6563, 0.7847, 0.7931], ["La", 0.6947, 0.9281, 0.72], ["O", 0.0238, 0.6556, 0.7849], ["O", 0.6491, 0.3133, 0.9631], ["O", 0.2771, 0.0653, 0.7707]]}, "definitions": "The barrier for holes is the channel's valence edge less the insulator's, and that for electrons is the insulator's conduction edge less the channel's. By our own rule, the glass's valence edge passes over one filled level for every 20 anions, which in oxides usually puts it 0.2 to 0.7 eV under the highest, and with nitrogen can put it further. Its conduction edge passes over up to as many empty levels that are spread over fewer than ten atoms.", "run_times": ["r²SCAN and HSE06 on the channel's crystal (8 atoms): 8 s on 16 vCPUs (Intel Xeon).", "melt, quench and vibrations of the glass with PET-MAD, 6 runs (100 atoms): 1,351 to 2,062 s each on 4 vCPUs (AMD EPYC).", "r²SCAN relaxation of the glass in the DFT code, 6 runs (100 atoms): 191 to 629 s each on 16 vCPUs (AMD EPYC, Intel Xeon).", "levels of the glass in the DFT code, once with HSE06 and twice with dielectric-dependent PBE0, 6 runs (100 atoms): 270 to 634 s each on 16 vCPUs (AMD EPYC, Intel Xeon).", "melt and quench of the insulator on the channel with PET-MAD, 10 runs (270 atoms): 834 to 1,866 s each on 16 vCPUs (AMD EPYC, Intel Xeon).", "r²SCAN relaxation of the stack in the DFT code, 10 runs (366 atoms): 255 to 472 s each on 16 vCPUs (AMD EPYC, Intel Xeon)."]}